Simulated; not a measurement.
{"property": "capture of carriers at a defect's level", "host": "β-Si₃N₄", "formula": "Si3N4", "space_group": "P6_3/m", "defect": "Mg on a site of Si next to an interstitial H", "symbol": "Mg_Si–H_i", "level": "(-2/-3)", "method": "Every value is calculated by DFT, and not measured, in our plane-wave PAW DFT code. Each is under its method's name: the screened hybrid HSE06; DD-r²SCAN, which is r²SCAN with a share of 1/ε∞ = 0.248 of unscreened exact exchange; the middle-range hybrid HISS; or plain r²SCAN, whose gap is too narrow. The cell has 168 sites, on r²SCAN's lattice, with one mean-value k-point and smooth cutoffs centred on 480 eV (HSE06 and HISS) and 510 eV (DD-r²SCAN and r²SCAN). Each charge's start came from a search of many sites, shapes and spins in r²SCAN and HSE06, on an earlier build. HSE06 relaxed those starts. To find two states that a downhill path joins, one charge's structure is then given the other charge and relaxed. Each method relaxed both states at those spins, and followed each along the line through the minima, with closed shells kept unpolarised. Lower electronic states were searched for at both minima's structures, and not at the other points. The points take a looser SCF tolerance than the default, which moved a test's energy by under 0.2 meV. Where the carrier leaves its orbital on the defect, the difference of the two curves is extended as a straight line. Levels have Kumagai and Oba's correction (Phys. Rev. B 89, 195205), and count from that method's own band edges. The ions beyond the cell are added, as a second vibration that a point charge displaces, to the relaxation energies, Huang–Rhys factors, light, barriers and cross-sections. Cross-sections follow Alkauskas, Yan and Van de Walle (Phys. Rev. B 90, 075202), on each method's anharmonic curves. All take HSE06's electron–phonon coupling with the bands within 26 meV of the edge, uncorrected for the cell's charge, and a point charge's Sommerfeld factor at HSE06's harmonic mean mass. That analysis is by our own code. There is no spin–orbit coupling, dispersion term, vibrational entropy or narrowing of the gap by vibrations.", "lab_check": {"result": "This kind missed most of the marks that were set before it was compared with measurements. Only its levels passed. The figures are HSE06's, mostly for Si, Ge and GaN, and no gate oxide or silicon nitride was checked.", "levels": "Passed in HSE06 and DD-r²SCAN, and missed in the other two. 55 of 57 were found, and missed by 0.13 eV on average (10% of the gap), and by up to 0.67. DD-r²SCAN's missed by 0.13, HISS's by 0.18 and r²SCAN's by 0.28. Differences within a host missed by 0.14 eV, which is 90% of their mean size, though those over 0.2 eV had the right sign in 93% of pairs. The only three in oxides (Ga₂O₃ and ZnO) were all about 0.4 eV too shallow (34 to 71% of their depth). HSE06's gaps of GaN and AlN are 8% too narrow, and the other hybrids' 5 to 16% too wide. Oxides' gaps may be further off.", "relaxation_energies": "Missed. 20 were too large by 0.17 eV on average (53% of the measured mean), as an offset and not a factor, and the other hybrids' were larger still. In GaN about 0.07 eV of that comes from how the measured ones are defined. Changes within a host were good to 28%, and those over 0.1 eV had the right sign in 96% of pairs. Ten phonon energies were 37% too low, largely as they leave out the ions beyond the cell.", "light": "Missed. All 16 energies were too low, by 0.45 eV on average (17%; DD-r²SCAN's missed by 12% and HISS's by 11%) and by up to 1.3 in ZnO, though changes over 0.2 eV within a host all had the right sign. Ten widths in GaN were within 11% on average, but their order was unreliable.", "cross_sections": "Missed badly. 30 of 44 got a value. The 16 that release under three times their relaxation energy were off by a median factor of 10, and by up to 10⁵. The other 14 were off by a median factor of about 6,000, and by up to 10¹⁰ or more, nearly all too low, as were all 7 at attractive centres.", "barriers": "Missed. The cross-sections' own had a value for only 11, which missed by 0.02 eV on average, or as much as their size. Of the 16 classical barriers on the curves, 8 were under 0.1 eV, and the rest were 0.12 to 2.3 eV. So a high barrier or a small cross-section here doesn't show that the real capture is slow."}, "known_error": "A random sample, of 69 levels of 25 defects, was repeated in HSE06 in a cell about twice as large, at one k-point. In gaps over 2 eV the levels moved by 0.3% of the gap on average, the relaxation energies by 1.5% of their mean and the barriers by 5% of theirs. In narrower gaps those were 1.3%, 7% and 27%, the last mostly in a few cases. Cross-sections typically moved under twofold, but at worst by over 10⁵ (in Ge). By the later, fuller set of those repeats, about one in nine distances between the minima, and one in seven Huang–Rhys factors, moved by 10% or more. Searching 26 crossings in all coordinates changed their barriers by about 20% of their mean, and lowered 5 by over 0.1 eV. In a small cell, VASP's HSE06 repeated 172 sums of the two relaxation energies to 0.3% of their mean in the wider gaps, and to 0.5% in the narrower. In one more it ended in another electronic state, and was 55% higher. A barrier that rests on an extended curve is rough. Searching 61 defects again, with three times the random moves, found a lower state at 7 of their 183 stable charges (4%).", "definitions": "Q is the mass-weighted distance along the straight line from the higher charge's minimum (x = 0) to the lower's (x = 1). A charge's relaxation energy is its energy at the other's structure above its own minimum. Its phonon energy is from the cell's curvature along Q about that minimum, and its Huang–Rhys factor counts the phonons in its relaxation. A barrier on the curves is the least classical energy at which the two states meet, with the carrier at its band's edge. Tunnelling or a crossing off the line can make a real activation energy far lower, and a repulsive centre's field adds to it. Marcus's is (released − λ)²/4λ, for the mean relaxation energy λ, where the two are within twofold. A capture is inverted if it releases more than the final charge's relaxation energy. Light's energies are vertical ones, between the level and that band's edge. They're given where they lie in the gap and both charges keep the carrier on the defect, and don't show that it glows. A width is at half height, for a Gaussian. It takes one vibration along the line for all those in the cell, and so is narrower than they would give wherever soft and stiff ones both take part. A cross-section is for direct capture by many phonons alone, into one final structure, and is the coefficient over √(3kT/m), with the density-of-states mass. It leaves out capture through excited or hydrogen-like states, other vibrations, Auger capture and light, so a real one can be far larger. The carrier is taken to be in its band, though many oxides trap holes by themselves. A host's atom between the sites, with an empty site beside it, has sometimes just swung aside by about 1 Å, with its bonds whole. A small v is a vacancy.", "notes_with_values_in_HSE06_unless_they_name_another_method": ["Some of these results are doubtful; see the notes after them."], "band_gap_eV": {"HSE06": 5.77, "DD-r²SCAN": 6.95, "HISS": 6.62, "r²SCAN": 4.99}, "level_above_valence_band_eV": {"HSE06": 3.57, "DD-r²SCAN": 4.28, "HISS": 4.2, "r²SCAN": 3.03}, "distance_between_the_minima_u½Å": {"HSE06": 3.03, "DD-r²SCAN": 3.06, "HISS": 3.03, "r²SCAN": 3.09}, "longest_move_of_an_atom_Å": {"HSE06": 0.74, "DD-r²SCAN": 0.74, "HISS": 0.75, "r²SCAN": 0.73}, "part_of_each_relaxation_energy_from_ions_beyond_the_cell_eV": 0.21, "states": [{"charge": -2, "net_spin_μB": 1, "structure_in_HSE06": "One Mg lies on a 4-fold site of Si, with 4 N at 1.94 to 1.96 Å and 1 H at 2.50 Å. One H lies between the sites, with 3 N at 2.26 to 2.57 Å and 1 Mg at 2.50 Å. Those two atoms are 2.50 Å apart.", "relaxation_energy_eV": {"HSE06": 1.96, "DD-r²SCAN": 2.21, "HISS": 2.32, "r²SCAN": 1.82}, "phonon_energy_meV": {"HSE06": 50, "DD-r²SCAN": 53, "HISS": 54, "r²SCAN": 50}, "Huang_Rhys_factor": {"HSE06": 37.0, "DD-r²SCAN": 40.0, "HISS": 41.0, "r²SCAN": 34.0}}, {"charge": -3, "net_spin_μB": 0, "structure_in_HSE06": "One Mg lies on a 4-fold site of Si, with 4 N at 1.95 to 1.96 Å. One H lies between the sites, with 1 Si at 1.53 Å. Those two atoms are 2.98 Å apart.", "relaxation_energy_eV": {"HSE06": 1.92, "DD-r²SCAN": 1.92, "HISS": 1.9, "r²SCAN": 1.88}, "phonon_energy_meV": {"HSE06": 99, "DD-r²SCAN": 100, "HISS": 103, "r²SCAN": 96}, "Huang_Rhys_factor": {"HSE06": 19.0, "DD-r²SCAN": 19.0, "HISS": 18.0, "r²SCAN": 19.0}}], "electron_capture": {"reaction": "Mg_Si–H_i(-2) + e⁻ → Mg_Si–H_i(-3)", "centre": "repulsive", "energy_released_eV": {"HSE06": 2.2, "DD-r²SCAN": 2.68, "HISS": 2.43, "r²SCAN": 1.96}, "barrier_on_the_curves_eV": {"HSE06": 0.05, "r²SCAN": 0.0}, "Marcus's_barrier_eV": {"HSE06": 0.01, "DD-r²SCAN": 0.05, "HISS": 0.01, "r²SCAN": 0.0}, "emitted_light_eV": {"HSE06": 0.28, "DD-r²SCAN": 0.75, "HISS": 0.52, "r²SCAN": 0.08}, "its_width_at_0_K_eV": {"DD-r²SCAN": 0.46}, "absorbed_light_that_frees_the_carrier_eV": {"HSE06": 4.16, "DD-r²SCAN": 4.88, "HISS": 4.75, "r²SCAN": 3.78}, "doubts_on_the_cross_section": "With the coupling at Mg_Si–H_i(-2) instead, HSE06 gives 1.4e-22 cm². A point charge overstates the repulsion of so heavy or weakly screened a carrier.", "direct_multiphonon_cross_section_at_300_K_cm²": {"HSE06": 1.9e-20, "DD-r²SCAN": 3.1e-22, "HISS": 2.9e-21, "r²SCAN": 4.8e-20}, "its_range_among_the_hybrids_in_decades": 1.8, "in_HSE06": {"coupling_eV_per_u½Å": 0.016, "coupling_taken_at": "Mg_Si–H_i(-3)", "Sommerfeld_factor_at_300_K": 1.1e-05, "coefficient_at_300_K_cm³_per_s": 2.6e-13, "cross_section_cm²": {"150 K": 5.6e-22, "450 K": 1e-19}, "its_activation_energy_near_300_K_eV": 0.12}}, "hole_capture": {"reaction": "Mg_Si–H_i(-3) + h⁺ → Mg_Si–H_i(-2)", "centre": "attractive", "energy_released_eV": {"HSE06": 3.57, "DD-r²SCAN": 4.28, "HISS": 4.2, "r²SCAN": 3.03}, "barrier_rests_on_an_extended_curve_in": "HSE06, DD-r²SCAN, HISS and r²SCAN", "barrier_on_the_curves_eV": {"HISS": "1.4 to 2.2, by where the extension begins", "r²SCAN": "0.6 to 1.0, by where the extension begins"}, "Marcus's_barrier_eV": {"HSE06": 0.34, "DD-r²SCAN": 0.59, "HISS": 0.51, "r²SCAN": 0.19}, "emitted_light_eV": {"HSE06": 1.61, "DD-r²SCAN": 2.07, "HISS": 1.88, "r²SCAN": 1.21}, "its_width_at_0_K_eV": {"HSE06": 0.59, "DD-r²SCAN": 0.62, "HISS": 0.64}, "absorbed_light_that_frees_the_carrier_eV": {"HSE06": 5.49, "DD-r²SCAN": 6.2, "HISS": 6.1, "r²SCAN": 4.91}, "doubts_on_the_cross_section": "An attractive centre often captures much faster through its hydrogen-like states.", "direct_multiphonon_cross_section_at_300_K_cm²": {"HSE06": 4.3e-19, "DD-r²SCAN": 3.3e-21}, "its_range_among_the_hybrids_in_decades": 2.1, "in_HSE06": {"coupling_eV_per_u½Å": 0.0069, "coupling_taken_at": "Mg_Si–H_i(-2)", "Sommerfeld_factor_at_300_K": 62.0, "coefficient_at_300_K_cm³_per_s": 4.9e-12, "cross_section_cm²": {"150 K": 7.4e-19, "450 K": 4.2e-19}, "its_activation_energy_near_300_K_eV": -0.01}}, "agreement_between_methods": {"the_level_lies": {"in the gap's upper half": "HSE06, DD-r²SCAN, HISS and r²SCAN"}, "the_lower_barrier_on_the_curves_is": {"the electron's": "HSE06 and DD-r²SCAN"}, "the_electron's_capture_is": {"inverted": "HSE06, DD-r²SCAN, HISS and r²SCAN"}, "the_hole's_capture_is": {"inverted": "HSE06, DD-r²SCAN, HISS and r²SCAN"}, "range_of_λ_among_the_hybrids_as_percent_of_its_mean": 8}, "atoms_in_HSE06": {"orbital_that_takes_the_carrier": "By Löwdin's projections at x = 0.43 and one k-point, which can make like atoms differ, it has 64% on H1 (mostly s), 9% on N4 (mostly p), 6% on Si1 (mostly p) and 6% on N5 (mostly p), and 2% on the half of the atoms that is furthest from the defect.", "bonds_and_near_distances_that_change_most_Å_from_-2_to_-3": ["Si1–H1 2.703 → 1.533", "Si1–N8 1.735 → 2.028", "Si2–N9 1.728 → 1.776", "N6–Si1 1.735 → 1.773", "Si1–N7 1.735 → 1.773", "N5–Si1 1.745 → 1.779"], "columns": "atom | place at x = 0, in Å from the defect's middle | move to x = 1, in Å | moments at x = 0 and 1, in μB | Bader charges likewise", "nearest_atoms": ["Mg1 | 1.16 -0.46 0.00 | -0.06 -0.01 0.00 | 0.03 0.00 | 1.70 1.70", "H1 | -1.16 0.46 0.00 | -0.66 -0.35 0.00 | 0.59 0.00 | -0.06 -0.74", "N1 | 1.15 0.56 1.66 | -0.02 -0.01 0.00 | 0.01 0.00 | -2.38 -2.39", "N2 | 1.15 0.56 -1.66 | -0.01 -0.01 0.00 | 0.01 0.00 | -2.38 -2.39", "N3 | 2.67 -1.69 0.00 | -0.02 0.02 0.00 | 0.00 0.00 | -2.38 -2.38", "N4 | -0.38 -1.66 0.00 | 0.03 -0.12 0.00 | 0.10 0.00 | -2.34 -2.37", "N5 | -3.71 0.83 0.00 | -0.23 0.08 0.00 | 0.04 0.00 | -2.39 -2.39", "Si1 | -3.50 -0.90 0.00 | 0.36 0.23 0.00 | 0.02 0.00 | 3.18 3.11", "N6 | -2.70 -1.36 -1.47 | 0.01 -0.08 -0.07 | 0.01 0.00 | -2.40 -2.39", "N7 | -2.70 -1.36 1.47 | 0.01 -0.08 0.06 | 0.01 0.00 | -2.40 -2.39", "N8 | -5.10 -1.57 0.00 | 0.12 0.05 0.00 | 0.00 0.00 | -2.40 -2.33", "Si2 | -6.46 -0.52 0.01 | 0.11 0.00 0.00 | 0.00 0.00 | 3.19 3.17", "N9 | -7.88 -1.50 0.00 | 0.05 0.01 0.00 | 0.00 0.00 | -2.40 -2.39"]}, "curves_in_HSE06": {"columns": "x | Q in u½Å | the cell's energy in eV above its own minimum, of Mg_Si–H_i(-2) | of Mg_Si–H_i(-3). Brackets mark a point that the curve leaves out, as one charge's electrons are changing their state there or before it, and a dash one that wasn't obtained.", "points": ["-0.85 | -2.58 | 2.625 | 5.212", "-0.65 | -1.96 | 1.422 | 3.834", "-0.44 | -1.34 | 0.623 | 2.856", "-0.24 | -0.71 | 0.167 | 2.196", "0.00 | 0.00 | 0.000 | 1.713", "0.14 | 0.43 | 0.053 | 1.495", "0.29 | 0.86 | 0.198 | 1.284", "0.43 | 1.30 | 0.412 | 1.045", "0.57 | 1.73 | 0.672 | 0.759", "0.71 | 2.16 | 0.965 | 0.440", "0.86 | 2.59 | 1.303 | 0.145", "1.00 | 3.03 | 1.759 | 0.000", "1.15 | 3.48 | (2.558) | 0.292", "1.21 | 3.66 | (2.979) | 0.630", "1.29 | 3.91 | – | 1.455", "1.36 | 4.13 | – | 2.669"]}, "host_crystal": {"primitive_cell_Å": ["0.0000 0.0000 -2.9061", "3.8027 -6.5865 0.0000", "-7.6055 0.0000 0.0000"], "supercell_matrix": [[0, 2, 1], [0, 1, -1], [-4, -1, 0]], "nearest_image_Å": 13.2, "means_over_directions_in_r²SCAN": {"optical_permittivity": 4.02, "static_permittivity": 7.75, "mean_longitudinal_optical_phonon_meV": 130}, "masses_of_one_band_and_valley_in_HSE06": {"electron": {"density_of_states": 0.71, "harmonic_mean": 0.47}, "hole": {"density_of_states": 1.0, "harmonic_mean": 0.96}}}, "notes_on_the_results": {"notes_with_values_in_HSE06_unless_they_name_another_method": ["Mg_Si–H_i(-2) is never the lowest charge (a negative U), by at least 1.09 eV: -1 and -3 are equal at 4.66 eV from the valence band's edge.", "In Mg_Si–H_i(-3) the parts have moved apart.", "In the search for starts this pair at -3 lay above its separated parts at every Fermi level, so there it isn't bound, and would last only while they can't move.", "When the lowest Mg_Si–H_i(-3) was given a hole, it relaxed to a state 0.52 eV above the lowest Mg_Si–H_i(-2).", "In HSE06, DD-r²SCAN, HISS and r²SCAN an atom moves by over 0.6 Å, so one straight vibration describes the change only roughly.", "In HISS and r²SCAN the range of the hole's barrier includes an extension from a point at which two orbitals seem to mix, which tends to be too high.", "In r²SCAN the curves leave out one or more points at or between the minima, from where the energy or slope breaks from their trend, so barriers beyond that are less sure."]}, "run_times": ["HSE06 relaxation and search for lower electronic states in our DFT code, 4 runs (169 atoms): 17 to 24 s each on one H100.", "HSE06 in our DFT code: both charges' relaxations, the points of both curves, and the searches for lower electronic states (169 atoms): 142 s on one H100.", "HSE06 relaxation of the perfect supercell, and band edges in the primitive cell, in our DFT code (168 atoms): 27 s on one H200.", "HSE06 electron–phonon couplings with the band edges in our DFT code (169 atoms): 107 s on one H100.", "DD-r²SCAN in our DFT code: both charges' relaxations, the points of both curves, and the searches for lower electronic states (169 atoms): 216 s on one H100.", "DD-r²SCAN relaxation of the perfect supercell, and band edges in the primitive cell, in our DFT code (168 atoms): 17 s on one H200.", "HISS in our DFT code: both charges' relaxations, the points of both curves, and the searches for lower electronic states (169 atoms): 201 s on one H100.", "HISS relaxation of the perfect supercell, and band edges in the primitive cell, in our DFT code (168 atoms): 37 s on one H200.", "r²SCAN in our DFT code: both charges' relaxations, the points of both curves, and the searches for lower electronic states (169 atoms): 722 s on 32 vCPUs (AMD EPYC 9755).", "r²SCAN relaxation of the perfect supercell, and band edges in the primitive cell, in our DFT code (168 atoms): 12 s on 32 vCPUs (AMD EPYC)."]}